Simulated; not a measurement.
{"formula": "NSe2", "space_group": "P1", "property": "second-order optical susceptibility", "method": {"name": "r²SCAN perturbation theory to third order, for the electrons at low frequency with the ions held, on the structure from r²SCAN+rVV10", "program": "The DFT code, with our own scripts for the figures over directions", "known_error": "In our tests on CdTe, ZnGeP₂, GaAs and ZnO, whose gaps in r²SCAN are under 1.5 eV, the largest entries were 1.2, 1.2, 1.35 and 3.2 times those measured with infrared light (ZnO's by Zu et al., arXiv:2304.14532), and a smaller entry was far rougher."}, "notes": ["The response has local fields but no excitons, and keeps r²SCAN's own gap, which is about 1.2 eV on its k-mesh, though a mesh can miss the band edges.", "d is half of χ⁽²⁾, in Voigt's notation with x along a, y along b and z normal to both. Symmetry, and Kleinman's at low frequency, gives the entries that aren't listed, and all change sign in the inverted crystal.", "A powder's d is Kurtz and Perry's root mean square over orientations, which ignores phase matching. The largest d is a size, without its sign.", "The remaining notes are on the crystal's structure and ground state.", "The gap in r²SCAN+rVV10 is typically 20 to 30% too narrow, by our tests."], "caution": "The crystal's structure or ground state is in some doubt; see the notes after the results.", "values": {"powder_d_pm_per_V": 59.1, "largest_d_with_pump_and_harmonic_polarised_alike_pm_per_V": 96.5, "light_polarised_for_that_d": "at θ = 86° from z and φ = −124° from x", "d_pm_per_V": {"d22": -87.7, "d16": -56.4, "d23": -6.19, "d14": 5.96, "d33": 3.07, "d13": 1.86, "d12": -1.79, "d31": 1.05, "d32": 0.58, "d11": 0.16}, "refractive_indices_for_light_polarised": {"at θ = 3° from z and φ = 171° from x": 1.745, "at θ = 87° from z and φ = −2° from x": 2.14, "at θ = 90° from z and φ = −92° from x": 2.812}, "miller_ratio_pm_per_V": 0.81}, "structure": {"cell": {"a": 4.513, "b": 5.789, "c": 7.069, "alpha": 68.32, "beta": 78.97, "gamma": 90.04}, "sites": [["N", "1a", 0, 0, 0], ["N", "1a", 0.2155, 0.1086, 0.9667], ["Se", "1a", 0.3373, 0.0648, 0.4414], ["Se", "1a", 0.5075, 0.734, 0.6882], ["Se", "1a", 0.6919, 0.4179, 0.2838], ["Se", "1a", 0.8654, 0.5264, 0.5298]], "relaxed_in": "r²SCAN+rVV10", "starting_structure": "a calculated one from the Open Quantum Materials Database"}, "ground_state": {"method": "r²SCAN+rVV10", "program": "dft", "energy_above_hull_meV_per_atom": 62, "magnetic_order": "none"}, "notes_on_the_results": {"notes": ["Miller's ratio is the powder's d over the cube of the mean linear susceptibility. The run bounds its own numerical error at 0.06 pm/V in an entry of d.", "The remaining notes are on the crystal's structure and ground state.", "The crystal's relaxation moved far from the starting structure."]}, "run_times": {"this_property": ["r²SCAN DFPT Raman tensors and χ⁽²⁾ with their ground state (6 atoms, 80 k-points, 378-point k-mesh for the density and further k-points of its own for the field's response): 4.3 min on 16 vCPUs (AMD EPYC)."]}}